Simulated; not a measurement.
{"formula": "TmAgSn", "space_group": "P-62m", "property": "Bader charges", "method": {"name": "r²SCAN, with Bader's analysis of the density", "program": "our DFT code", "known_error": "In our tests on ten compounds of lanthanides with 4f in the core, our DFT code's charge on the lanthanide was 0.03 to 0.08 e higher than VASP's, and no other element's differed by more."}, "notes": ["Sites are numbered by element in the order of the structure's list, and are given only where an element's atoms differ by 0.05 e or more.", "A Bader charge is not an oxidation state: in a salt it's usually smaller, and in an alloy it also counts how the atoms share the space.", "Our own script averages the atoms' charges, and gives any maximum of the density on a bond between two like atoms of a non-metal or metalloid to those atoms.", "Electrons between the atoms, as in an electride, count as an atom's unless the density has a maximum there.", "The values leave out spin–orbit coupling.", "The remaining notes are on the crystal's structure and ground state.", "A real form can lie above another if it is made at high pressure or temperature. DFT can also misrank two forms, as r²SCAN puts rutile above anatase, and hcp Co above bcc.", "Tm is calculated as trivalent, with its 4f electrons held in the core, so their moment and levels are left out. Its PAW file is pslibrary's, regenerated with an added f projector that was set by agreement with VASP.", "The ground state's values with spin–orbit coupling are our DFT code's without it, plus the changes that VASP finds in r²SCAN, since our DFT code can't add it with our PAW files that hold 4f electrons in the core."], "structure": {"cell": {"a": 7.308, "c": 4.433}, "sites": [["Tm", "3f", 0.4297, 0, 0], ["Ag", "3g", 0.753, 0, 0.5], ["Sn", "1a", 0, 0, 0], ["Sn", "2d", "1/3", "2/3", 0.5]], "relaxed_in": "r²SCAN", "starting_structure": "a calculated one from the Materials Project"}, "values": {"mean_charges_e": {"Tm": 1.55, "Ag": -0.54, "Sn": -1.01}, "charges_of_unlike_sites_e": {"Sn1": -0.62, "Sn2": -1.21}, "mean_basin_volumes_Å3": {"Tm": 17.4, "Ag": 22.3, "Sn": 28.7}}, "ground_state": {"method": "r²SCAN", "program": "our DFT code", "energy_above_hull_meV_per_atom": 21, "magnetic_order_without_4f_moments": "none"}, "notes_on_the_results": {"notes": ["The remaining notes are on the crystal's structure and ground state.", "The crystal lies 21 meV per atom above another structure of this formula, one from the Materials Project in space group P6_3mc."]}, "run_times": {"this_property": ["Our DFT code, r²SCAN single point with Bader charges (9 atoms, 539 k-points): 47 s on 4 vCPUs (AMD EPYC)."]}}